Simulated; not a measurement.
{"formula": "AgAu3Al2", "space_group": "C2/m", "property": "optical response and colour of a metal", "method": {"name": "r²SCAN", "program": "dft", "known_error": "In our tests on 21 metals, its reflectance near 633 nm missed the measured one by 4 percentage points in the median, but by 19 to 28 in copper, TiN and AuAl₂, and in an earlier test by 38 in VN."}, "notes": ["The spectrum is that of independent particles, without local fields or spin–orbit coupling. The free electrons' damping isn't calculated, but taken as 0.1 eV. The transitions between bands are smeared by 0.1 eV, and their lifetimes, which would smooth peaks and dips, are left out.", "A reflectance is a flat surface's at normal incidence, and the colour is that of its mirror reflection in daylight. They and ε are means over polarisations. The film is free-standing and has that mean ε, and the sunlight is AM1.5G. The sphere is far smaller than the wavelength, and a value for a range is a mean over photon energy.", "r²SCAN puts the filled d bands of Au too high, so any transitions from them begin too low, in a true metal by some tenths of an eV.", "The lowest plasmon is taken as the first energy at which ε₁ rises through zero with an ε₂ under 2, or under 5 if that zero is sharp."], "values": {"unscreened_plasma_energy_of_free_electrons_eV": 5.59, "least_unscreened_plasma_energy_over_polarisations_eV": 5.3, "polarisation_of_plasmon_and_onset": "none, as they are those of the mean ε", "lowest_plasmon_eV": null, "interband_onset_eV": null, "reflectance_percent": {"450 nm": 65, "550 nm": 66, "633 nm": 67, "650 nm": 68}, "permittivity_at_633_nm": {"ε1": -13, "ε2": 21}, "interband_ε2": {"0.5 eV": 98, "0.75 eV": 69, "1 eV": 50, "1.25 eV": 35, "1.5 eV": 29, "2 eV": 20, "3 eV": 11, "5 eV": 4.4}, "plasmonic_quality_−ε1/ε2_at_633_nm": 0.62, "colour_CIELAB": {"L*": 85, "a*": 0, "b*": 1, "C*": 1}, "sunlight_absorbed_by_an_opaque_piece_percent": 29, "daylight_through_a_10_nm_film_percent": 21, "width_of_hyperbolic_range_eV": 0.0, "absorption_of_a_small_sphere_in_water_um2_per_um3": {"400 to 700 nm": 14, "700 to 1350 nm": 3.6}, "mean_interband_ε2_from_800_to_2500_nm": 53}, "structure": {"cell": {"a": 12.004, "b": 4.955, "c": 7.504, "beta": 113.41}, "sites": [["Ag", "4i", 0.1258, 0, 0.1256], ["Au", "4i", 0.0417, 0, 0.7104], ["Au", "4i", 0.3032, 0, 0.9418], ["Au", "4i", 0.3661, 0, 0.413], ["Al", "4i", 0.1961, 0, 0.5421], ["Al", "4i", 0.4753, 0, 0.7934]], "relaxed_in": "r²SCAN", "starting_structure": "a calculated one from the Alexandria database"}, "ground_state": {"method": "r²SCAN", "program": "dft", "energy_above_hull_meV_per_atom": 72, "magnetic_order": "none"}, "notes_on_the_results": {"notes": ["The free electrons' plasma energy is 5.59 eV (5.8 along b, 5.7 at 43° from a and 5.3 at 20° from c). The mean ε₁ first rises through zero at 10.52 eV, but with an ε₂ of 2.1 that is too damped to count as a plasmon. With such a loss a zero counts only if its width is under a fifth of its energy, and this one's width is more than that energy. The mean ε has no plasmon up to 21 eV.", "The mean ε₂ of the transitions between bands is already over 1 at 0.3 eV, the lowest energy that is looked at, so no onset is given.", "At 633 nm, by axis, ε is −18 + 22i along b, −16 + 22i at 47° from c and −3.8 + 18i at 24° from a. Depending on the polarisation, the reflectance runs from 56 to 73%, a contrast of 17 points.", "The absorption of a small sphere of it in water has no strong, clear peak between 0.5 and 5 eV, but rises to 112 μm² per μm³ by 5 eV. The sphere's plasmon needs ε₁ near −3.5 and a small ε₂."]}, "run_times": {"this_property": ["r²SCAN single point with independent-particle optics (12 atoms, 288 k-points, 145 bands, k·p interpolation between the k-points): 57 s on 16 vCPUs (Intel Xeon)."]}}